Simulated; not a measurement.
{"formula": "ScCoPdSn", "space_group": "F-43m", "property": "altermagnetism and spin splitting", "method": {"name": "r²SCAN", "program": "dft", "known_error": "Its classing of a given order agreed with a second analysis for all 137 antiferromagnets in our tests, so it is as sure as the calculated order and structure."}, "notes": ["These values belong to the calculated collinear order, which may well not be the real one, and another order would have others.", "The values leave out spin–orbit coupling.", "The remaining notes are on the crystal's structure and ground state.", "r²SCAN puts the magnetic metals Cr, Fe and Co too low in energy beside many of their compounds, so one that has been made can seem unstable, most of all where that element is among its competing phases.", "r²SCAN can give a metal moments that are too large, or that the real one lacks, and can choose the wrong order."], "caution": "The crystal's structure or ground state is in some doubt; see the notes after the results.", "values": {"is_altermagnet": false, "largest_spin_moment_within_a_sphere_μB": 1.71}, "structure": {"cell": {"a": 6.424}, "sites": [["Sc", "4a", 0, 0, 0], ["Co", "4c", 0.25, 0.25, 0.25], ["Pd", "4d", 0.75, 0.75, 0.75], ["Sn", "4b", 0.5, 0.5, 0.5]], "relaxed_in": "r²SCAN", "starting_structure": "a calculated one from the Open Quantum Materials Database"}, "ground_state": {"method": "r²SCAN", "program": "dft", "energy_above_hull_meV_per_atom": 53, "magnetic_order": "antiferromagnetic", "kind_of_order_is_decided_in_this_method": false}, "notes_on_the_results": {"notes": ["In the calculated order, spins are opposed in 2/3 of the Co–Co pairs at 4.54 Å and in none at 6.42 Å. The real crystal's pattern can be another.", "It isn't an altermagnet, since a translation takes one spin's atoms to the other's, which makes the two spins' bands the same at every k-point. None of the orders that were searched is one.", "The remaining notes are on the crystal's structure and ground state.", "The magnetic order is undecided, since the lowest states are too close to rank with confidence.", "In its magnetic order, a distortion strains the crystal by up to 0.4%, which is averaged out in the structure that is given."]}}